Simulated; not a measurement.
{"formula": "ZrTiInN", "space_group": "P-3m1", "property": "surface energy and work function", "of": {"face": "(1 0 -1 0)", "termination": "In (out of ZrTiIn), with ZrTi (out of ZrTiIn) at 0.92 Å and 2 N at 1.84 Å beneath it as cut"}, "method": {"name": "r²SCAN on a slab", "program": "dft", "known_error": "In our r²SCAN tests, work functions were 0.2 eV too low on average and up to 0.7 (37 faces of 16 crystals), and five elements' mean surface energies within 21% of measurement; compounds' are untested."}, "notes": ["The surface stress is rough: in our test on one face of a metal, it went from 0.8 to 1.9 N/m with the mesh and the thickness.", "The cut isn't flat, but goes round some atoms.", "The cut breaks 13.0 Ti–Ti (2.79 to 3.19 Å), 13.0 Zr–Zr (3.17 to 3.19 Å), 8.7 In–In (3.19 Å), 4.3 Ti–In (3.00 Å), 4.3 Ti–N (2.12 Å), 4.3 Zr–In (3.13 Å) and 4.3 Zr–N (2.25 Å) bonds per nm², for the two new faces together.", "The slab is bare and stoichiometric. A learned potential (PET-OMat) chose its cut and starting positions, from which r²SCAN relaxed it. A reconstruction may have been missed, and no other thickness was tried."], "values": {"surface_energy_J_per_m2": 1.43, "work_function_eV": 3.79, "tensile_surface_stress_averaged_over_directions_N_per_m": 1.6, "outer_atoms_move_out_from_slab_middle_A": {"In": -0.07}}, "structure": {"cell": {"a": 3.194, "c": 14.449}, "sites": [["Zr", "2d", "1/3", "2/3", 0.0893], ["Ti", "2d", "1/3", "2/3", 0.4277], ["In", "2d", "1/3", "2/3", 0.736], ["N", "1a", 0, 0, 0], ["N", "1b", 0, 0, 0.5]], "relaxed_in": "r²SCAN", "starting_structure": "a calculated one, made by putting other elements into a structure from the Materials Project or the Crystallography Open Database and relaxing it with the learned potential PET-OMat", "slab": {"atoms": 32, "thickness_A": 11.1, "surface_cell": {"a": 3.19, "b": 14.45, "gamma": 90.0}}}, "ground_state": {"method": "r²SCAN", "program": "dft", "energy_above_hull_meV_per_atom": 27, "magnetic_order": "none"}, "run_times": {"this_property": ["The learned potential PET-OMat, first guess at the structure, which DFT may not use (8 atoms): 9 s on 4 vCPUs (Intel Xeon).", "The learned potential PET-OMat, screening and relaxations of candidate slabs, 3 runs (at most 112 atoms): from 25 s (1 face) to 5.3 min (14 faces) on 16 vCPUs, summing to 7.0 min.", "r²SCAN relaxation in a fixed cell (32 atoms, 36 k-points, cell with vacuum, 6 steps): 71 s on 16 vCPUs (Intel Xeon).", "r²SCAN relaxation in a fixed cell (8 atoms, 144 k-points, cell with vacuum, 4 steps): 12 s on 4 vCPUs (AMD EPYC 9R45).", "r²SCAN single point, 5 runs: from 20 s (8 atoms, 1,445 k-points) to 2.1 min (8 atoms, 1,632 k-points) on 4 vCPUs, summing to 5.5 min.", "r²SCAN relaxation in a fixed cell (8 atoms, 144 k-points, cell with vacuum, 5 steps): 35 s on 4 vCPUs (Intel Xeon).", "r²SCAN relaxation in a fixed cell, 2 runs (cell with vacuum, 6 steps): 73 s (32 atoms, 36 k-points) and 96 s (64 atoms, 24 k-points) on 16 vCPUs (AMD EPYC).", "r²SCAN single point (8 atoms, 289 k-points, cell with vacuum): 35 s on 4 vCPUs (Intel Xeon).", "r²SCAN single point, 3 runs: from 52 s (8 atoms, 1,632 k-points) to 2.5 min (32 atoms, 68 k-points, cell with vacuum) on 16 vCPUs (Intel Xeon), summing to 5.2 min.", "Together these used 4.8 vCPU-hours.", "These runs were for 5 cuts of its faces together."]}}